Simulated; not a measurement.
{"material": "amorphous Ta₆₇Ge₂₄Ba₉ oxide", "nominal_atomic_percent": {"Ba": 2.77, "Ge": 7.4, "O": 69.18, "Ta": 20.65}, "how_its_cells_were_made": "The learned potential PET-MAD-S 1.6 cooled 6 melts of about 97 atoms (starting temperature 4200 to 4500 K) at 92 to 98 K/ps, with its pressure corrected to DFT's, to 45% of their starting temperature, and then to 300 K in a few ps. VASP, in r²SCAN+rVV10 without spin, then relaxed each glass's atoms and volume at 0 K. Springs kept the hot anions from pairing. So fast a quench leaves more disorder than a real glass has, and the composition may really crystallise or unmix.", "cell": "Number 4 of 6. One cell's values scatter about the glass's.", "atoms_in_the_cell": {"Ba": 3, "Ge": 7, "O": 67, "Ta": 20}, "structure": {"method": "A learned potential's quench, last relaxed in r²SCAN+rVV10 by our DFT code.", "cubic_cell_side_angstrom": 11.139, "positions_angstrom": {"Ba": [[6.94, 9.6, 9.7], [2.28, 7.47, 6.9], [9.82, 10.76, 4.25]], "Ge": [[1.71, 5.59, 4.03], [10.48, 5.04, 7.8], [6.2, 10.13, 5.74], [9.22, 4.6, 1.85], [6.23, 6.71, 5.6], [10.61, 3.19, 10.55], [1.75, 6.61, 1.3]], "O": [[0.52, 6.01, 2.45], [7.05, 5.17, 10.11], [3.47, 5.21, 8.32], [9.0, 7.81, 11.07], [2.9, 5.73, 2.69], [2.32, 2.81, 6.76], [4.65, 0.1, 10.73], [10.19, 3.44, 2.64], [2.76, 9.84, 9.75], [10.18, 6.6, 6.91], [0.43, 2.38, 0.6], [1.07, 0.58, 8.75], [4.8, 4.05, 2.07], [7.45, 2.4, 6.59], [9.81, 5.28, 4.51], [7.97, 7.16, 8.54], [5.3, 1.47, 5.76], [5.46, 6.39, 4.11], [1.01, 4.0, 4.44], [4.9, 8.75, 0.12], [4.71, 9.79, 4.89], [7.3, 11.12, 4.82], [9.39, 8.22, 4.92], [7.82, 6.16, 5.95], [5.73, 6.26, 1.12], [3.0, 7.96, 1.24], [0.52, 7.55, 0.34], [9.77, 4.62, 0.12], [0.13, 1.78, 4.87], [8.62, 2.33, 4.34], [0.77, 6.94, 4.71], [2.6, 5.87, 11.11], [5.94, 2.4, 0.2], [2.47, 0.71, 0.28], [7.6, 4.05, 1.66], [1.31, 9.9, 0.99], [5.02, 7.09, 9.42], [8.93, 4.37, 8.55], [1.78, 0.87, 3.03], [0.6, 9.52, 7.14], [10.36, 10.99, 1.51], [0.38, 3.82, 9.19], [4.12, 10.73, 2.09], [9.04, 6.26, 2.31], [6.0, 1.49, 2.93], [2.68, 0.48, 5.38], [7.11, 10.91, 0.86], [7.31, 1.43, 8.83], [6.78, 8.43, 5.97], [2.15, 9.21, 3.89], [10.29, 8.57, 2.48], [10.09, 3.56, 6.63], [10.47, 6.21, 9.27], [4.67, 4.79, 10.46], [10.43, 9.88, 10.0], [2.69, 2.66, 9.62], [5.98, 3.8, 4.55], [1.06, 5.18, 7.33], [5.34, 6.21, 7.0], [5.5, 3.45, 8.13], [3.42, 3.03, 4.07], [3.14, 5.47, 5.13], [4.11, 0.94, 8.18], [6.17, 10.7, 7.38], [9.06, 9.45, 7.55], [9.53, 2.06, 9.83], [9.83, 0.92, 7.37]], "Ta": [[10.22, 7.01, 3.68], [5.68, 0.76, 1.13], [8.81, 2.4, 8.01], [2.02, 2.2, 4.99], [2.77, 0.74, 9.47], [4.45, 4.71, 3.82], [6.01, 4.25, 0.65], [4.36, 6.83, 0.06], [10.59, 9.01, 0.63], [2.19, 3.91, 8.28], [5.81, 1.59, 7.61], [10.69, 10.5, 8.2], [0.89, 0.71, 1.39], [10.18, 3.43, 4.63], [3.26, 10.55, 3.9], [3.32, 9.8, 0.4], [8.79, 6.26, 9.99], [5.45, 5.28, 8.71], [8.75, 7.72, 6.73], [6.73, 2.03, 4.58]]}}, "density": {"method": "The volume that VASP's r²SCAN+rVV10 gave after the learned potential's quench.", "known_error": "It was 4% from the measured density (root mean square) in 45 oxide glasses and dense films.", "g_per_cm3": 6.74}, "thermal_conductivity": {"method": "Calculated by the harmonic theory of Allen and Feldman, in r²SCAN+rVV10 without spin, by our plane-wave PAW DFT code. That relaxed the cell's atoms again at its volume, to 0.003 eV/Å, and found its force constants by perturbation theory, at 500 eV and Γ. They were interpolated to 4×4×4 wavevectors, with the long-ranged forces of the Born charges. A mode's diffusivity sums its couplings to the others by the heat flux, and we gave that sum's delta function a Gaussian's standard deviation of 1.1 meV, which is four spacings of the lower half of the modes. The modes have Bose–Einstein statistics, and the structure is frozen at every temperature. Anharmonicity, the long free paths of sound waves, any electrons' heat and a film's interfaces are left out.", "known_error": "It usually reads low, and it failed its check on films. For about 55 bulk oxide glasses at room temperature, it gave a median 0.8 of the measured value, and 0.65 to 1.1 for eight in ten. About a quarter of those were measured as diffusivities, which we multiplied by our own heat capacities. For 19 oxide and nitride films the median was 0.8 too, but that range was 0.5 to 1.6, and it predicted the changes between one laboratory's films no better than assuming none. In–Zn and In–Ga–Zn oxides read 0.45 to 0.75, and no oxide of Hf or Zr could be checked. Other temperatures are nearly unchecked, and the cold values can be much lower still, as Si₃N₄'s was at 100 K.", "at_300_k_w_per_m_k": 0.582, "along_x_y_and_z_at_300_k_w_per_m_k": [0.581, 0.593, 0.571], "by_temperature_w_per_m_k": {"100 K": 0.309, "150 K": 0.41, "200 K": 0.485, "250 K": 0.54, "300 K": 0.582, "400 K": 0.637, "500 K": 0.669, "600 K": 0.689}}, "dielectric_response": {"method": "Perturbation theory in r²SCAN+rVV10 by our DFT code, on a shifted 2×2×2 mesh, with the ions' part from the harmonic modes at Γ. One soft mode can dominate that part in a cell.", "known_error": "These weren't themselves checked against measurements. In 356 oxide cells both constants were a median 2% above those of a method in VASP, whose static constant erred by about 25% against measured oxides. That one was 1.6 to 1.8 times too high for five of nine films with much La or Zr, and only 0.4 to 0.6 of the four highest measured constants, those of Nb₂O₅, SrTa₂O₆, LaLuO₃ and a bismuth borate.", "electronic_dielectric_constant": 3.87, "static_dielectric_constant": 15.9, "mean_born_charges_e": {"Ba": 2.93, "Ge": 3.79, "O": -2.28, "Ta": 5.86}}, "run_times": ["r²SCAN+rVV10 relaxation, perturbation theory with a field and Allen–Feldman sums in our DFT code (97 atoms): 576 s on 16 vCPUs (AMD EPYC)."]}